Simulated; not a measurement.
{"formula": "HgTi(AsO4)2", "space_group": "C2/m", "property": "electric field gradients and quadrupole couplings", "method": {"name": "r²SCAN", "program": "dft", "known_error": "These runs use's own PAW data, which differ from the ground state's."}, "notes": ["The gradients are for atoms at rest. Vzz is the tensor's principal value of largest size. A coupling is the size of eQVzz/h, for the isotope's tabulated quadrupole moment Q (Stone, IAEA, INDC(NDS)-0833, 2021). A site's number counts its element's sites in the structure's order.", "Spin–orbit coupling is left out, which can move the gradients at and beside Hg. In our tests it moved some heavy elements' by next to nothing, and Bi's in Bi₂Se₃ by over half.", "We haven't compared a gradient at Hg with measurement, so the known error doesn't cover it.", "The remaining notes are on the crystal's structure and ground state.", "The gap in r²SCAN is typically 20 to 30% too narrow, by our tests."], "caution": "Some of these results are doubtful; see the notes after them.", "values": {"sites": {"Hg": {"Vzz_1e21_V_per_m2": -53.1, "asymmetry": 0.21, "Vzz_axis": "towards a neighbouring O", "isotope": "201Hg", "quadrupole_coupling_size_MHz": 497, "highest_NQR_line_MHz": 250}, "Ti": {"Vzz_1e21_V_per_m2": -2.84, "asymmetry": 0.72, "isotope": "49Ti", "quadrupole_coupling_size_MHz": 16.9, "highest_NQR_line_MHz": 3.43}, "As": {"Vzz_1e21_V_per_m2": 2.0, "asymmetry": 0.57, "isotope": "75As", "quadrupole_coupling_size_MHz": 15.0, "highest_NQR_line_MHz": 7.92}, "O1": {"Vzz_1e21_V_per_m2": 12.8, "asymmetry": 0.14, "isotope": "17O", "quadrupole_coupling_size_MHz": 7.95, "highest_NQR_line_MHz": 2.37}, "O2": {"Vzz_1e21_V_per_m2": 14.1, "asymmetry": 0.85, "isotope": "17O", "quadrupole_coupling_size_MHz": 8.74, "highest_NQR_line_MHz": 2.37}, "O3": {"Vzz_1e21_V_per_m2": 12.6, "asymmetry": 0.28, "isotope": "17O", "quadrupole_coupling_size_MHz": 7.8, "highest_NQR_line_MHz": 2.3}}}, "structure": {"cell": {"a": 8.522, "b": 5.489, "c": 7.468, "beta": 97.95}, "sites": [["Hg", "2a", 0, 0, 0], ["Ti", "2c", 0, 0, 0.5], ["As", "4i", 0.3324, 0, 0.2895], ["O", "4i", 0.2129, 0, 0.4498], ["O", "4i", 0.2388, 0, 0.0755], ["O", "8j", 0.0497, 0.2511, 0.6883]], "relaxed_in": "r²SCAN", "starting_structure": "a calculated one, made by putting other elements into a structure from the Materials Project or the Crystallography Open Database and relaxing it with the learned potential PET-OMat"}, "ground_state": {"method": "r²SCAN", "program": "dft", "energy_above_hull_meV_per_atom": 0, "magnetic_order": "none"}, "notes_on_the_results": {"notes": ["Where the asymmetry is near 1, Vzz's sign and axis say little."]}, "run_times": {"this_property": ["r²SCAN single point with electric field gradients (12 atoms, 240 k-points): 23 s on 4 vCPUs (Intel Xeon)."]}}